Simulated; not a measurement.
{"formula": "La2Co2Sn", "space_group": "C2/c", "property": "Bader charges", "method": {"name": "r²SCAN, with Bader's analysis of the density", "program": "our DFT code", "known_error": "In our tests on over 100 crystals, our DFT code's and VASP's mean charges of an element differed by 0.01 e in the median, and by about 0.3 e at most, in perchlorates, where our DFT code's match a calculation with all the electrons."}, "notes": ["A Bader charge is not an oxidation state: in a salt it's usually smaller, and in an alloy it also counts how the atoms share the space.", "Our own script averages the atoms' charges, and gives any maximum of the density on a bond between two like atoms of a non-metal or metalloid to those atoms.", "Electrons between the atoms, as in an electride, count as an atom's unless the density has a maximum there.", "The values leave out spin–orbit coupling.", "The remaining notes are on the crystal's structure and ground state.", "r²SCAN puts the magnetic metals Cr, Fe and Co too low in energy beside many of their compounds, so one that has been made can seem unstable, most of all where that element is among its competing phases.", "r²SCAN can give a metal moments that are too large, or that the real one lacks, and can choose the wrong order."], "structure": {"cell": {"a": 10.053, "b": 5.863, "c": 8.036, "beta": 103.56}, "sites": [["La", "8f", 0.1493, 0.1354, 0.15], ["Co", "8f", 0.1553, 0.3489, 0.4983], ["Sn", "4e", 0, 0.631, 0.25]], "relaxed_in": "r²SCAN", "starting_structure": "a guess, made by putting other elements into a known structure and scaling its cell"}, "values": {"mean_charges_e": {"La": 1.25, "Co": -0.76, "Sn": -0.97}, "mean_basin_volumes_Å3": {"La": 23.4, "Co": 19.3, "Sn": 29.7}}, "ground_state": {"method": "r²SCAN", "program": "our DFT code", "energy_above_hull_meV_per_atom": 169, "magnetic_order": "antiferromagnetic"}, "run_times": {"this_property": ["Our DFT code, r²SCAN single point with Bader charges (10 atoms, 405 k-points, spin-polarised): 97 s on 16 vCPUs (AMD EPYC)."]}}